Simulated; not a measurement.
{"formula": "Sr2GaTaO6", "space_group": "I4/m", "property": "lattice thermal conductivity", "of": {"temperature_K": 300}, "method": {"name": "the phonons' Boltzmann equation with three-phonon, four-phonon and isotope scattering, and wave-like tunnelling between branches, on forces from r²SCAN", "program": "The DFT code, phono3py 4.13 and FourPhonon 1.3, with our own scripts for the force constants", "known_error": "In our test of r²SCAN near 300 K on 7 crystals with such strongly damped phonons, it was typically a factor of 1.4 from the measured value, and mostly too low. Our tests had no runs at half the displacements."}, "notes": ["The conductivity is a mean over directions, for the perfect lattice as it is at 0 K, whether or not that survives to this temperature.", "The force constants were fitted to the forces in 128 randomly displaced supercells, with Born charges found by perturbation theory with r²SCAN.", "The strongest bonds set the cubic forces' share, which says little of a loosely held atom.", "The carriers' medians are weighted by the heat that each mode carries, and that of the free path needn't be the product of the other two. These medians follow whichever modes still carry the heat, so more scattering can raise them.", "Branches are counted from the lowest at each wavevector.", "The phonons' mesh has 810 wavevectors, and a listed mode's share of the heat is that of all its equivalent wavevectors together. The modes nearest Γ also stand for the longer waves that the mesh misses, so their shares, and those of the lowest frequencies, depend on the mesh.", "Tunnelling between branches is in the conductivity, and is left out of the shares of the heat and of the medians.", "The grains' walls are taken to scatter every phonon. The values by axis within one grain have the bulk crystal's tunnelling.", "An element's sites are numbered in the order in which the structure lists them.", "Wavevectors q are in the reciprocal axes of the conventional cell.", "The values leave out spin–orbit coupling.", "The remaining notes are on the crystal's structure and ground state.", "In a wide-gap oxide of Ti, V, Nb, Ta, Mo or W, the gap in r²SCAN is typically 0 to 15% below the measured edge of absorption, by our tests.", "With spin–orbit coupling a gap in r²SCAN is usually too narrow, so it needn't be nearer the real one than the gap without."], "caution": "Some of these results are doubtful; see the notes after them.", "structure": {"cell": {"a": 5.561, "c": 7.927}, "sites": [["Sr", "4d", 0, 0.5, 0.25], ["Ga", "2a", 0, 0, 0], ["Ta", "2b", 0, 0, 0.5], ["O", "4e", 0, 0, 0.2503], ["O", "8h", 0.2222, 0.2777, 0]], "relaxed_in": "r²SCAN", "starting_structure": "a measured one from the Crystallography Open Database"}, "values": {"conductivity_W_per_m_K": 3.4, "conductivity_by_axis_W_per_m_K": {"a": 3.1, "b": 3.1, "c": 4.0}, "isotopically_pure_conductivity_W_per_m_K": 3.4, "conductivity_in_100_nm_grains_W_per_m_K": 3.3, "conductivity_by_axis_within_one_100_nm_grain_W_per_m_K": {"a": 3.0, "b": 3.0, "c": 3.8}, "frequency_below_which_heat_is_carried_in_100_nm_grains_cm-1": {"50%": 168, "90%": 386}, "percent_of_heat_by_the_lowest_three_branches_in_100_nm_grains": 28, "lattice_thermal_diffusivity_mm2_per_s": 1.3, "isochoric_heat_capacity_MJ_per_m3_K": 2.71, "heat_carriers": {"median_free_path_nm": 2.2, "median_speed_km_per_s": 2.7, "median_lifetime_ps": 0.78, "percent_of_heat_capacity_that_carries_half_the_heat": 13}, "frequency_below_which_heat_is_carried_cm-1": {"50%": 163, "90%": 384}, "percent_of_heat_by_frequency_cm-1": {"0 to 50": 10, "50 to 100": 23, "100 to 150": 11, "150 to 200": 15, "200 to 250": 7, "250 to 300": 9, "300 to 350": 11, "350 to 400": 5, "400 to 450": 2, "450 to 500": 0, "over 500": 5}, "percent_of_heat_by_branch": {"1": 10, "2": 16, "3": 3, "4": 7, "5": 3, "6": 1, "7 to 30": 60}, "modes_that_carry_the_most_heat": [{"branch": 2, "at": "q = (1/9, 1/9, 1/5)", "equivalent_wavevectors": 8, "frequency_cm-1": 47, "speed_km_per_s": 3.4, "lifetime_ps": 7.9, "percent_of_heat": 1.7}, {"branch": 4, "at": "q = (1/9, 0, 0)", "equivalent_wavevectors": 4, "frequency_cm-1": 43, "speed_km_per_s": 6.4, "lifetime_ps": 3.7, "percent_of_heat": 1.5}, {"branch": 2, "at": "q = (1/9, 0, 1/5)", "equivalent_wavevectors": 8, "frequency_cm-1": 38, "speed_km_per_s": 3.4, "lifetime_ps": 6.0, "percent_of_heat": 1.4}, {"branch": 2, "at": "q = (0, 0, 1/5)", "equivalent_wavevectors": 2, "frequency_cm-1": 30, "speed_km_per_s": 3.6, "lifetime_ps": 12, "percent_of_heat": 1.1}, {"branch": 1, "at": "q = (0, 0, 1/5)", "equivalent_wavevectors": 2, "frequency_cm-1": 30, "speed_km_per_s": 3.6, "lifetime_ps": 12, "percent_of_heat": 1.1}, {"branch": 2, "at": "q = (1/9, 1/9, 0)", "equivalent_wavevectors": 4, "frequency_cm-1": 36, "speed_km_per_s": 3.5, "lifetime_ps": 8.3, "percent_of_heat": 0.9}, {"branch": 2, "at": "q = (1/9, 0, 2/5)", "equivalent_wavevectors": 8, "frequency_cm-1": 61, "speed_km_per_s": 2.7, "lifetime_ps": 7.3, "percent_of_heat": 0.8}, {"branch": 2, "at": "q = (1/9, 0, 0)", "equivalent_wavevectors": 4, "frequency_cm-1": 24, "speed_km_per_s": 3.4, "lifetime_ps": 6.4, "percent_of_heat": 0.8}], "heat_capacity_weighted_anharmonic_linewidth_percent_of_frequency": 4.1, "cubic_forces_at_classical_thermal_displacements_percent_of_harmonic": 13, "four_phonon_percent_of_heat_carrying_phonons_scattering": 14, "tunnelling_percent_of_conductivity": 18}, "ground_state": {"method": "r²SCAN", "program": "dft", "energy_above_hull_meV_per_atom": 0, "magnetic_order": "none"}, "notes_on_the_results": {"notes": ["Each supercell was also run at half its displacements. The harmonic constants were fitted to the combination of both sets of forces in which the quartic ones cancel.", "The conductivity would be 20% higher without four-phonon scattering, and 5% lower in the relaxation-time approximation.", "Our own correction for the longest sound waves, which phono3py's mesh samples poorly, gives 4% of the conductivity.", "Tunnelling isn't calculated again for the mean values without four-phonon scattering, with one isotope of each element and in grains, but is held at 0.61 W/(m K).", "By the fitted force constants, the lowest optical mode at Γ is 18 cm⁻¹, with 98% of its kinetic energy on O (52% on O1 and 47% on O2); and the lowest mode of the waves that double the cell, at q = (1/2, 1/2, 0), is 47 cm⁻¹, with 79% of its kinetic energy on O (40% on O1 and 39% on O2) and 21% on Sr. Under 40 cm⁻¹ the fit can be off by tens of cm⁻¹, and can hide a weak instability.", "At 300 K its phonons are strongly damped. Heat then also shifts their frequencies, which is left out, and can change the value by a third or more.", "In its harmonic spectrum, by frozen waves, a mode at Γ or on the zone's boundary is too soft, beside the calculation's noise, to be sure of its frequency or that it's real."]}, "run_times": {"this_property": ["Drawing of randomly displaced supercells: 2 s on 4 vCPUs (AMD EPYC).", "r²SCAN single point, 246 runs: from 7 s (30 atoms, 9 k-points) to 80 s (50 atoms, 6 k-points) on 4 vCPUs, summing to 90 min.", "r²SCAN single point, 14 runs (50 atoms): from 8 s to 12 s (both of those: 9 k-points) on 16 vCPUs (AMD EPYC), summing to 2.3 min.", "r²SCAN DFPT permittivity and Born charges with their ground state (10 atoms, 4×4×4 k-mesh, further k-points of its own for the field's response): 18 s on 16 vCPUs (Intel Xeon).", "phono3py and FourPhonon, phonon Boltzmann transport with three-phonon scattering and randomly sampled four-phonon processes, after a fit of force constants to given forces (10 atoms, 810 three-phonon q-points): 4.2 min on 16 vCPUs (AMD EPYC).", "Together these used 7.8 vCPU-hours."]}}